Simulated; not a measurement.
{"formula": "Ca2ReN3", "space_group": "C2/c", "property": "orbital make-up of the electronic states", "method": {"name": "r²SCAN, with Löwdin's projections of the states", "program": "our DFT code", "known_error": "In our tests on 61 crystals, our DFT code and VASP agreed within 0.05 eV on a centre and 1 point on a share nine times in ten, but another choice of orbitals often changes a share by 10 to 60% of itself, and typically moves a centre by 0.1 eV, or by 0.3 for an early metal's d and 0.7 for a metal's p."}, "notes": ["Our DFT code projects the states on free atoms' orbitals, made orthogonal by Löwdin's method, and our own script averages over energy, so counts and shares are approximate.", "A shell's centre is the mean energy of the middle 80% of its filled states, over all its element's atoms, and its marks are the means around their 10% and 90% points. Its count includes its share of the bonds, so a formally empty shell has one too.", "What a shell has below the lowest energy that is counted, as in the 2s bands of N, O and F, is left out, so its count can be short.", "Energies are from the Fermi level, and states are counted down to −12 eV. A shell may have gaps between its marks, so its centre is a mean and needn't be a level. Weight in a distant band can pull a mark far out, and the centre too.", "Densities of states are of both spins, and are converged to about 5%, except beside narrow peaks and in dips. Those at the Fermi level are averaged over about 0.1 eV, so beside a steep edge they take in its tail.", "The rest of the states lies in shells that aren't named, such as most elements' outer s, or in no orbital, as between the atoms. Most metals' empty p shells aren't projected on, so their neighbours' counts and shares take in part of that weight.", "The empty d shell of Ca is projected on for the shares, and not for the counts.", "The d shell of Ca is wide enough to take in part of the neighbours' states, so its weight at the Fermi level can be too high.", "These states are calculated without spin–orbit coupling, which would split Re 5d."], "caution": "The crystal's structure or ground state is in some doubt; see the notes after the results.", "structure": {"cell": {"a": 5.273, "b": 10.743, "c": 11.978, "beta": 96.82}, "sites": [["Ca", "8f", 0.2177, 0.2021, 0.3609], ["Ca", "8f", 0.238, 0.1117, 0.9226], ["Re", "8f", 0.2081, 0.4932, 0.8302], ["N", "4e", 0, 0.009, 0.25], ["N", "4e", 0, 0.3655, 0.25], ["N", "8f", 0.1916, 0.3305, 0.8775], ["N", "8f", 0.2402, 0.4105, 0.459]], "relaxed_in": "r²SCAN", "starting_structure": "a calculated one from the Alexandria database"}, "values": {"filled_shells": {"Re 5d": {"electrons_per_atom": 4.8, "centre_eV": -5.47, "lower_mark_eV": -7.3, "upper_mark_eV": -1.5}, "N 2p": {"electrons_per_atom": 4.3, "centre_eV": -4.51, "lower_mark_eV": -6.9, "upper_mark_eV": -2.2}}, "states_at_the_fermi_level_per_eV_per_atom": 0.098, "mean_states_per_eV_per_atom_in_ranges_from_the_fermi_level": {"−1.5 to 0 eV": 0.19, "−0.3 to 0 eV": 0.1, "0 to 0.3 eV": 0.24, "0 to 1.5 eV": 0.41}, "shares_at_the_fermi_level_percent": {"Re 5d": 45, "N 2p": 28, "Ca 3d": 20, "the rest": 7}, "states_at_the_fermi_level_per_eV_per_atom_of_its_element": {"Ca 3d": 0.059, "Re 5d": 0.26, "N 2p": 0.055}}, "ground_state": {"method": "r²SCAN", "program": "our DFT code", "energy_above_hull_meV_per_atom": 0, "magnetic_order": "none"}, "notes_on_the_results": {"notes": ["Within 1.5 eV of the Fermi level the density of states, per eV and atom and averaged over about 0.1 eV, is highest (0.57) at +0.90 eV. Within 1.5 eV of the Fermi level it is lowest (0.083) at −0.05 eV.", "The remaining notes are on the crystal's structure and ground state.", "The ground state's bands, in r²SCAN, touch or overlap only slightly, and that functional can close a real gap."]}, "run_times": {"this_property": ["Our DFT code, r²SCAN single point with density of states, 2 runs (24 atoms, 192 k-points, 1,176-point k-mesh for the density of states): 46 to 52 s each on 16 vCPUs (AMD EPYC).", "Of these, the runs added for the analysis of the shells (methods run: r²SCAN) used 12 vCPU-minutes.", "Of these, the runs added for the analysis of the Fermi level (methods run: r²SCAN) used 14 vCPU-minutes.", "A calculation may also rest on runs that weren't added for it."]}}